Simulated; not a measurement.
{"title": "A matched pair for the selective deposition of HfO₂: Hf(NMe₂)₄, with Si(nBu)(OH)₃ as the inhibitor, on W(110) and on HfO₂", "precursor": "Hf(NMe₂)₄ [tetrakis(dimethylamido)hafnium]", "inhibitor": "Si(nBu)(OH)₃ [butyltrihydroxysilane]", "co-reactant": "H₂O [water]", "series": ["Selective deposition: Hf(NMe₂)₄ [tetrakis(dimethylamido)hafnium], after each inhibitor, on two surfaces. The first is bare W(110), and the second is amorphous HfO₂ with 6.7 OH per nm²"], "method": "Plane-wave PAW DFT, on periodic slabs. Learned potentials quenched any glass and proposed the poses and paths, and r²SCAN+rVV10 refined the lowest, so it gives the structures, bond lengths and charges. The other functionals' energies are single points on those structures, with hybrids only where the slab has a gap. A lower pose or path may exist, and only a few sorts of first reaction were searched. On a layer those were up to three sorts at what is left of the surface, and one attack on the inhibitor.", "known_errors": "Such calculations failed our test of whether they predict a measured selectivity. A kinetic rule, which we fixed beforehand, turned their energies into a call of growth on one surface, on the other, or with no selectivity. It was right for 22 of 50 published cases (44%), where always saying “no selectivity” is right for 25. Of the 25 selective cases it got 6 and had 3 backwards, and it called 9 of the other 25 selective. Where all the functionals agreed it was right for 19 of 38. On 24 further cases it got 11, as does that same guess. This tests the slabs, the energies and that rule together, and says nothing of any one energy's accuracy. The simpler comparisons of rates that are given here weren't tested themselves, and neither they nor the methods' agreement should be read as a forecast of whether or where a film grows. Each surface is one small, ideal patch, which is taken to stay as it is. A rate is that of the most reactive site that was found, however scarce, so a face with few such sites can seem as reactive as one with many. Steps, grain boundaries, dirt, later reactions, the precursor's decomposition in the gas and the growth of nuclei are left out, so a ratio of first steps' rates isn't a film's selectivity. This method's transition states missed our check against measurements: r²SCAN+rVV10 put 18 of 19, mostly of small molecules on silicon and metals, lower against the gas than experiments do, and was off by 0.38 eV on average (76% of their mean size, or 3.7 decades in a rate at 250 °C), and rev-vdW-DF2 by 0.30 eV (59%). A second check judged r²SCAN+rVV10's mean errors by pass marks that we fixed beforehand. Its measurements are mostly of small molecules, and its desorptions mostly of weakly bound ones, near 200 K. The 55 free-energy barriers to desorption from metals were 22% off, mostly too high, which passes, but is no better than guessing one value for all (rev-vdW-DF2 was 30% off, mostly too low, and misses). Without Au and Ag r²SCAN+rVV10's error is 32%, which would miss. The 31 on bare oxides and graphite were 18% off, which passes (rev-vdW-DF2 was 29% off, and misses). The 20 prefactors of desorption were 1.5 decades off, mostly too high, which only just passes, but is no better than guessing one value for all. The 16 free-energy barriers to a first reaction on metals were 26% off, mostly too low, which misses (rev-vdW-DF2 was 26% off, mostly too low, and misses). The 14 free-energy barriers to a layer's decomposition on metals were 51% off, mostly too high, which misses, and is no better than guessing one value for all (rev-vdW-DF2 was 50% off, and misses). The worst was four times too high, in a perfect layer that left its fragments no free site, and 3 more layers gave no value. The 10 chances that a precursor reacts at a collision were 4.2 decades off, too high in 8, which misses, and is no better than guessing one value for all (rev-vdW-DF2 was 4.0 decades off, too high in 8, and misses). About half of those references are our estimates from the dose that saturates a face, whereas the calculation is for its best site. The 12 chances that H₂ or CH₄ reacts at a collision with a metal were 1.6 decades off, too high in 12, which passes (rev-vdW-DF2 was 1.0 decades off, too high in 10, and passes). The 43 full layers' densities were 27% off, which misses. On metals the outcome was right for 42 of 43 molecules that react on heating, and 18 of 27 that leave whole, which misses. Another 5 of its slowest cases hadn't ended. No rate was checked for a precursor of Mo, Ru or Hf, on a native oxide, or for any precursor on a layer.", "definitions": "Energies are electronic ones, in eV, with no zero-point term. A binding energy, a top and a reaction energy count from the surface and the molecule apart, and are negative where they lie lower. A reaction's top is its highest saddle, or what stands in for one, and its products may lie higher still. Its barrier is that top above the whole molecule's bound state, as it's given. No barrier was searched between that state and the gas or a path's start, so the desorption barrier is taken as the binding's size. A reaction's values are those of the site where its path was followed, and its product may lie lower at another. A table of the fastest reaction's rates takes each method's own fastest at each temperature. But on a layer each reaction's way in from the gas was followed too, and gives the top where it's the harder step. A layer's loss counts from the intact layer, with any co-reactant apart. It's that of one of the better-held molecules, so a weaker one may go sooner, and the last ones later. A method that has no value for it is given r²SCAN+rVV10's in the fates. Those and the uptakes are a freshly dosed layer's, before any co-reactant. A star marks what is bound to the surface, and ·H a molecule or ligand that has taken up a hydrogen.", "rates": {"about": "Rates are by transition-state theory, from each named method's energies on r²SCAN+rVV10's structures, with a value for each temperature. The spread is the range of the methods' logarithms. rev-vdW-DF2 and optB88-vdW are close kin, so their agreement shows little. Gases are ideal, with their translation, rigid rotation, symmetry number and spin. Calculated vibrations are r²SCAN+rVV10's harmonic ones, of the whole molecule and of the surface's light atoms that it engages. A small imaginary one counts as real, and any under 50 cm⁻¹ is raised to that. Estimated vibrations come from a rule of ours, which turns a gas's rigid motions into soft vibrations and is fitted to calculated ones, so their prefactors are only typical ones. On 919 calculated states, most of them outside that fit, it misses the free energy's thermal part by 12% on average (about 13-fold in a rate at 280 °C), and by far more with bulky ligands, so it's shifted to match a like calculated state where there is one. For a bulky precursor that is bonded or reacting on an insulator's layer, that shift instead comes from fits of ours to how tightly its structure is held, made on about 4,000 calculated states. With each face left out in turn, they miss those states' thermal part by 5% on average (about threefold in a rate at 250 °C). They're less sure in the most crowded states, and at a top that is no saddle. On a conductor's layer the same fits are used, and are less sure, since they were made on insulators. They're corrected there by half of their mean miss on the clean face, for that precursor or else for others. Every site is taken to cover 0.2 nm², to match the calculated one, to ignore its neighbours and to trap each molecule that strikes it while it's empty. Desorption follows from that by detailed balance. “At once” marks a constant over kT/h, about 10¹³ s⁻¹, where this theory fails and no spread is given. A reaction's rate is how fast an unreacted site is converted for good, if that were its only reaction. A product can fall back until its by-product leaves, or until a further step uses it up, which is assumed to take a second. Only the time that a site spends unreacted is counted, so a rate can exceed that step's. A layer's group that leaves as a molecule counts as lost only once it's in the gas. An H atom that splits off an arriving molecule on a metal is assumed not to return. The rate includes the wait for a molecule, so it can't exceed the collisions, and methods that all reach that limit may still differ on the barrier. Tunnelling, other conformers and a weakly bound molecule's free gliding are left out, so the spread isn't the whole error. These are single steps on an ideal face, and not rates of growth.", "celsius": [150, 250, 350], "pressures_Pa": {"precursor": 10, "inhibitor": 100, "co-reactant": 100}}, "surfaces": {"W(110)": {"is": "bare W(110)", "work_function_eV": {"r²SCAN+rVV10": 4.99}}, "HfO₂": {"is": "amorphous HfO₂ with 6.7 OH per nm²", "note": "This is one patch of 1.2 nm² of one glass, whose sites differ from each other and from other patches'.", "slab's_band_edges_from_the_vacuum_eV": {"r²SCAN+rVV10": {"highest_filled": -5.69, "lowest_empty": -1.4}, "HSE06-D3(BJ)": {"highest_filled": -6.39, "lowest_empty": -1.07}}}}, "precursor_on_the_clean_surfaces": {"W(110)": {"cell": "1.13 nm², 64 atoms before the gas, 3×3 k-points and 510 eV", "whole_molecule": {"held_by": "3 bonds between its Hf and the face's W and 3 bonds between its N and the face's W", "shortest_distances_Å": {"its Hf to the face's W": 2.97, "its N to the face's W": 2.3}, "its_most_stretched_bond": "Hf–N, by 7%", "bader_charge_of_the_bound_molecule_e": -0.37, "binding_energy_eV": {"r²SCAN+rVV10": -4.02, "rev-vdW-DF2": -3.41, "optB88-vdW": -3.36, "spread": "0.66 eV (16%)"}, "vibrations": "calculated", "desorption": {"log10_rate_constant_per_second": {"r²SCAN+rVV10": [-23.7, -14.6, -8.5], "rev-vdW-DF2": [-16.6, -8.8, -3.6], "optB88-vdW": [-15.9, -8.3, -3.2], "spread": [7.8, 6.3]}}}, "fastest_reaction_by_r²SCAN+rVV10_at_250_C": {"equation": "Hf(NMe₂)₄ → C₈H₂₃HfN₄* + H*, by C–H scission", "sort": "scission of one of its C–H bonds", "lengths_at_its_top_Å": {"C–H, parting": 1.48}, "bader_charge_of_the_gas's_atoms_at_its_end_e": -1.24, "reaction_energy_eV": {"r²SCAN+rVV10": -4.89, "rev-vdW-DF2": -4.13, "optB88-vdW": -3.96, "spread": "0.93 eV (19%)"}, "vibrations": "calculated"}, "other_reactions": [{"equation": "Hf(NMe₂)₄ → Hf(NMe₂)₃* + NMe₂*", "doubts": ["Some of these results are doubtful; see the notes after them."], "r²SCAN+rVV10": {"reaction_energy_eV": -4.24}, "notes_on_the_results": {"doubts": ["At 250 °C its product mostly falls back.", "One of its bonds parts where no saddle was located, so its saddle is that of another stage."]}}]}, "HfO₂": {"cell": "1.19 nm², 105 atoms before the gas, 1×1 k-points and 540 eV", "doubts": ["Some of these results are doubtful; see the notes after them."], "whole_molecule": {"held_by": "1 bond between its Hf and the face's O, 1 bond between its N and the face's Hf and 1 hydrogen bond between its N and the face's H", "shortest_distances_Å": {"its Hf to the face's O": 2.13, "its N to the face's Hf": 2.33, "its N to the face's H": 1.88}, "its_most_stretched_bond": "Hf–N, by 11%", "bader_charge_of_the_bound_molecule_e": 0.07, "binding_energy_eV": {"r²SCAN+rVV10": -2.19, "rev-vdW-DF2": -1.83, "optB88-vdW": -2.14, "HSE06-D3(BJ)": -2.18, "ωB97M-V": -2.24, "spread": "0.41 eV (19%)"}, "vibrations": "calculated", "desorption": {"log10_rate_constant_per_second": {"r²SCAN+rVV10": [-2.5, 2.2, 5.5], "rev-vdW-DF2": [1.7, 5.7, 8.3], "optB88-vdW": [-1.9, 2.7, 5.9], "HSE06-D3(BJ)": [-2.4, 2.3, 5.5], "ωB97M-V": [-3.2, 1.7, 5.0], "spread": [4.9, 4.0, 3.3]}}}, "fastest_reaction_by_r²SCAN+rVV10_at_250_C": {"equation": "O–H* + Hf(NMe₂)₄ → O–Hf(NMe₂)₃* + HNMe₂", "doubts": ["Some of these results are doubtful; see the notes after them."], "sort": "exchange of its NMe₂ with the face's O–H", "lengths_at_its_top_Å": {"O–H, parting": 1.1, "H–N, forming": 1.5, "Hf–O, forming": 2.56}, "desorption_barrier_of_the_by_product_eV": {"r²SCAN+rVV10": 1.08, "rev-vdW-DF2": 0.94, "optB88-vdW": 1.08, "HSE06-D3(BJ)": 0.92, "ωB97M-V": 1.17, "spread": "0.25 eV (23%)"}, "vibrations": "calculated and estimated", "notes_on_the_results": {"doubts": ["Another proposed path, which might be lower, came to nothing in DFT."]}}, "other_reactions": [{"equation": "Hf(NMe₂)₄ → HfC₈H₂₄N₄(H)*, with what it took from the face in brackets", "no_result": "DFT followed it, but its top, its product or its rate was unsound, so its values are left out. As calculated it wasn't clearly faster than those that are given, though it might be."}, {"equation": "Hf(NMe₂)₄ → Hf(NMe₂)₃* + NMe₂*", "no_result": "DFT followed it, but its top, its product or its rate was unsound, so its values are left out. As calculated it wasn't clearly faster than those that are given, though it might be."}], "notes_on_the_results": {"doubts": ["The face has rearranged under the bound molecule, in that 1 of its Hf–O bonds parted. The binding includes that, and no barrier to it was searched for."]}}}, "inhibitor_on_the_clean_surfaces": {"W(110)": {"cell": "1.13 nm², 64 atoms before the gas, 3×3 k-points and 540 eV", "doubts": ["Some of these results are doubtful; see the notes after them."], "whole_molecule": {"held_by": "2 bonds between its Si and the face's W and 4 bonds between its O and the face's W", "shortest_distances_Å": {"its Si to the face's W": 2.6, "its O to the face's W": 2.17}, "its_most_stretched_bond": "Si–O, by 23%", "bader_charge_of_the_bound_molecule_e": -0.86, "binding_energy_eV": {"r²SCAN+rVV10": -2.2, "rev-vdW-DF2": -1.84, "optB88-vdW": -1.8, "spread": "0.40 eV (18%)"}, "vibrations": "calculated", "desorption": {"log10_prefactor_per_second_at_250_C": 20.8, "log10_rate_constant_per_second": {"r²SCAN+rVV10": [-4.9, 0.0, 3.4], "rev-vdW-DF2": [-0.6, 3.6, 6.3], "optB88-vdW": [-0.1, 3.9, 6.6], "spread": [4.8, 3.9, 3.2]}}}, "fastest_reaction_by_r²SCAN+rVV10_at_250_C": {"equation": "Si(nBu)(OH)₃ → C₄H₁₁O₃Si* + H*, by O–H scission", "doubts": ["Some of these results are doubtful; see the notes after them."], "sort": "scission of its O–H bond", "lengths_at_its_top_Å": {"O–H, parting": 1.2}, "bader_charge_of_the_gas's_atoms_at_its_end_e": -1.19, "vibrations": "calculated and estimated", "log10_prefactor_per_second_at_250_C": 13.4, "notes_on_the_results": {"doubts": ["Its reaction energy is that of a lower form of the product, to which no way was calculated."]}}, "other_reactions": [{"equation": "Si(nBu)(OH)₃ → Si(nBu)(OH)₂* + OH*", "doubts": ["Some of these results are doubtful; see the notes after them."], "notes_on_the_results": {"doubts": ["Its reaction energy is that of a lower form of the product, to which no way was calculated."]}}, {"equation": "Si(nBu)(OH)₃ → C₄H₁₁O₃Si* + H*, by C–H scission", "doubts": ["Some of these results are doubtful; see the notes after them."], "notes_on_the_results": {"doubts": ["On its path the molecule comes near its periodic image, so the values include that contact.", "Its reaction energy is that of a lower form of the product, to which no way was calculated."]}}], "notes_on_the_results": {"doubts": ["The bound molecule has a bond far longer than in the gas (Si–O, by 23%), so it's only loosely called whole."]}}, "HfO₂": {"cell": "1.19 nm², 105 atoms before the gas, 1×1 k-points and 540 eV", "whole_molecule": {"held_by": "1 bond between its O and the face's Hf, 3 hydrogen bonds between its H and the face's O and 1 hydrogen bond between its O and the face's H", "shortest_distances_Å": {"its O to the face's Hf": 2.37, "its H to the face's O": 1.63, "its O to the face's H": 2.23}, "its_most_stretched_bond": "O–H, by 4%", "bader_charge_of_the_bound_molecule_e": -0.03, "binding_energy_eV": {"r²SCAN+rVV10": -1.96, "rev-vdW-DF2": -1.64, "optB88-vdW": -1.92, "HSE06-D3(BJ)": -2.01, "ωB97M-V": -1.97, "spread": "0.37 eV (19%)"}, "vibrations": "calculated", "desorption": {"log10_prefactor_per_second_at_250_C": 20.5, "log10_rate_constant_per_second": {"r²SCAN+rVV10": [-1.9, 2.4], "rev-vdW-DF2": [1.9, 5.5, 7.9], "optB88-vdW": [-1.4, 2.8, 5.7], "HSE06-D3(BJ)": [-2.4, 2.0, 4.9], "ωB97M-V": [-1.9, 2.4]}}}, "fastest_reaction_by_r²SCAN+rVV10_at_250_C": {"equation": "OH* + Si(nBu)(OH)₃ → C₄H₁₁O₃Si* + H₂O", "sort": "condensation of its O–H with the face's O–H group", "lengths_at_its_top_Å": {"O–H, parting": 1.09, "H–O, forming": 1.37, "Hf–O, forming": 2.26}, "reaction_energy_with_the_by_product_in_the_gas_eV": {"r²SCAN+rVV10": -1.0, "rev-vdW-DF2": -0.78, "optB88-vdW": -1.02, "HSE06-D3(BJ)": -1.18, "ωB97M-V": -1.1, "spread": "0.40 eV (40%)"}, "desorption_barrier_of_the_by_product_eV": {"r²SCAN+rVV10": 1.08, "rev-vdW-DF2": 0.91, "optB88-vdW": 1.0, "HSE06-D3(BJ)": 0.95, "ωB97M-V": 1.1, "spread": "0.19 eV (18%)"}, "vibrations": "calculated and estimated", "log10_prefactor_per_second_at_250_C": 12.8, "notes_on_the_results": {"doubts": ["A path with a saddle 0.31 eV lower was passed over, for its poorer product or its other stages."]}}, "other_reactions": [{"equation": "Si(nBu)(OH)₃ → C₄H₁₁O₃Si* + H*, by O–H scission", "doubts": ["Some of these results are doubtful; see the notes after them."], "notes_on_the_results": {"doubts": ["At 250 °C its product mostly falls back.", "Its product is only a shoulder just past the saddle, and no settled form of it was found."]}}, {"equation": "Si(nBu)(OH)₃ → Si(nBu)(OH)₂* + OH*", "notes_on_the_results": {"doubts": ["At 250 °C its product mostly falls back."]}}]}}, "inhibitor_layers": {"W(110)": {"form": "a layer of SiC₄H₁₁O₃ from Si(nBu)(OH)₃, held by O–W bonds (Si(nBu)(OH)₃ → SiC₄H₁₁O₃* + ½ H₂)", "doubts": ["Some of these results are doubtful; see the notes after them."], "molecules_in_the_cell": 8, "molecules_per_nm2": 5.4, "height_Å": 8.9, "bonds_to_the_face": {"O–W": {"for_each_molecule": 2.6, "mean_Å": 2.23}}, "share_of_the_face_hidden_from_above": 1.0, "widest_opening_from_above_Å": 0.0, "widest_opening_with_one_missing_Å": 0.2, "energy_of_adding_the_first_eV": {"r²SCAN+rVV10": -2.56, "rev-vdW-DF2": -2.29, "optB88-vdW": -2.44, "spread": "0.27 eV (11%)"}, "loss_by_heat": {"equation": "2 SiC₄H₁₁O₃* → SiC₄H₁₀O₃* + C₄H₁₀ + SiH₂O₃*", "doubts": ["Some of these results are doubtful; see the notes after them."], "reaction_energy_eV": {"r²SCAN+rVV10": -0.2, "rev-vdW-DF2": -0.32, "optB88-vdW": -0.28, "spread": "0.12 eV (60%)"}, "vibrations": "calculated and estimated", "log10_rate_of_crossing_its_top_per_molecule_per_second": {"r²SCAN+rVV10": [-12.7, -7.6, -4.1], "rev-vdW-DF2": [-11.4, -6.6, -3.3], "optB88-vdW": [-13.1, -8.0, -4.4], "spread": [1.7, 1.4, 1.1]}, "notes_on_the_results": {"doubts": ["Bonds other than its own changed too, and the energies include that.", "In 2 SiC₄H₁₁O₃* → SiC₄H₁₀O₃* + C₄H₁₀ + SiH₂O₃* nothing was followed to the gas. Its products lie where the path ended, which may be far above their lowest places. So the molecule may decompose nearly as fast as it crosses that top."]}}, "notes_on_the_results": {"doubts": ["The program warned of the cell with 8 molecules (density in vacuum).", "The program warned of the cell with 9 molecules (density in vacuum)."]}}, "HfO₂": {"form": "a layer of SiC₄H₁₁O₃ from Si(nBu)(OH)₃, held by O–Hf bonds, in place of some of the face's OH (Si(nBu)(OH)₃ + OH* → SiC₄H₁₁O₃* + H₂O)", "doubts": ["Some of these results are doubtful; see the notes after them."], "molecules_in_the_cell": 5, "molecules_per_nm2": 4.2, "height_Å": 6.1, "bonds_to_the_face": {"O–Hf": {"for_each_molecule": 2.0, "mean_Å": 2.17}, "Si–Hf": {"for_each_molecule": 0.2, "mean_Å": 2.92}}, "hydrogen_bonds": {"the face's O–H to its O": {"for_each_molecule": 0.4, "mean_Å": 1.78}, "its O–H to the face's O": {"for_each_molecule": 0.4, "mean_Å": 1.8}}, "share_of_the_face_hidden_from_above": 0.99, "widest_opening_from_above_Å": 0.8, "widest_opening_with_one_missing_Å": 1.8, "face's_protons_left_in_the_cell": {"O–H": 4}, "energy_of_adding_the_first_eV": {"r²SCAN+rVV10": -1.54, "rev-vdW-DF2": -1.24, "optB88-vdW": -1.45, "HSE06-D3(BJ)": -1.78, "ωB97M-V": -1.5, "spread": "0.54 eV (35%)"}, "loss_by_heat": {"equation": "C₄H₁₁O₃Si* + H* → Si(nBu)(OH)₃", "doubts": ["Some of these results are doubtful; see the notes after them."], "note": "In r²SCAN+rVV10 its top is crossed far faster than this, and the rate is set by the escape of what leaves.", "reaction_energy_with_the_by_product_adsorbed_eV": {"rev-vdW-DF2": 0.21, "optB88-vdW": 0.22, "HSE06-D3(BJ)": 0.31, "ωB97M-V": 0.32}, "reaction_energy_with_the_by_product_in_the_gas_eV": {"r²SCAN+rVV10": 2.53, "rev-vdW-DF2": 2.13, "optB88-vdW": 2.51, "HSE06-D3(BJ)": 2.44, "ωB97M-V": 2.7, "spread": "0.57 eV (23%)"}, "vibrations": "calculated", "log10_rate_per_molecule_per_second": {"r²SCAN+rVV10": [-7.6, -2.0, 1.7], "rev-vdW-DF2": [-2.9, 1.8, 4.9], "optB88-vdW": [-7.3, -1.8, 1.9], "HSE06-D3(BJ)": [-6.5, -1.2, 2.4], "ωB97M-V": [-9.5, -3.6, 0.4], "spread": [6.6, 5.4, 4.5]}, "notes_on_the_results": {"doubts": ["The layer is crowded, in that its weakest molecule gains 1.0 eV less than a lone one in r²SCAN+rVV10. Any one molecule's loss can relieve that, so a fast loss may only thin the layer."]}}, "loss_by_H₂O": {"equation": "C₄H₁₁O₃Si* + H₂O → Si(nBu)(OH)₃ + OH*", "doubts": ["Some of these results are doubtful; see the notes after them."], "reaction_energy_with_the_by_product_in_the_gas_eV": {"rev-vdW-DF2": 1.1, "optB88-vdW": 1.34, "HSE06-D3(BJ)": 1.28, "ωB97M-V": 1.43}, "vibrations": "calculated", "log10_rate_per_molecule_per_second": {"rev-vdW-DF2": [-2.1, -0.7], "optB88-vdW": [-5.0, -0.1], "HSE06-D3(BJ)": [-4.3, -2.1, -1.4], "ωB97M-V": [-6.0, -2.8, -1.1]}, "notes_on_the_results": {"doubts": ["Another proposed path, which might be lower, came to nothing in DFT.", "A stretch of its way has no located saddle, and a higher one may lie there.", "The layer is crowded, in that its weakest molecule gains 1.0 eV less than a lone one in r²SCAN+rVV10. Any one molecule's loss can relieve that, so a fast loss may only thin the layer."]}}, "notes_on_the_results": {"doubts": ["A proton moved as the first molecule relaxed, so that its energy is that of SiC₄H₁₀O₃, and not quite its equation's.", "Its first molecule's energy is -1.54 eV in r²SCAN+rVV10, where the separate calculation of its reactions on the clean face gave -1.00, at another site or in another pose or cell."]}}}, "precursor_on_a_full_layer": {"W(110)": {"cell": "1.48 nm², with 236 atoms in the slab and its layer, 2×2 k-points and a cutoff of 540 eV", "whole_molecule": {"held_by": "no bond or hydrogen bond, going by distances", "shortest_distances_Å": {"its H to an inhibitor's H": 2.19}, "height_of_its_Hf_above_the_undisturbed_layer's_highest_heavy_atom_Å": 3.0, "bader_charge_of_the_bound_molecule_e": 0.01, "binding_energy_eV": {"r²SCAN+rVV10": -0.58, "rev-vdW-DF2": -0.49, "optB88-vdW": -0.77, "spread": "0.28 eV (48%)"}, "vibrations": "estimated", "desorption": {"log10_rate_constant_per_second": {"r²SCAN+rVV10": ["at once", "at once", "at once"], "rev-vdW-DF2": ["at once", "at once", "at once"], "optB88-vdW": [11.2, 12.7, "at once"]}}}}, "HfO₂": {"note": "These take the layer as given, though r²SCAN+rVV10 doesn't show it to stay at 350 °C.", "cell": "1.19 nm², with 190 atoms in the slab and its layer, 1×1 k-points and a cutoff of 540 eV", "not_searched": ["The clean face's reaction Hf(NMe₂)₄ → Hf(NMe₂)₃* + NMe₂* wasn't searched here."], "whole_molecule": {"held_by": "no bond or hydrogen bond, going by distances", "shortest_distances_Å": {"its Hf to an inhibitor's H": 3.25}, "height_of_its_Hf_above_the_undisturbed_layer's_highest_heavy_atom_Å": 2.0, "bader_charge_of_the_bound_molecule_e": 0.03, "binding_energy_eV": {"r²SCAN+rVV10": -0.75, "rev-vdW-DF2": -0.67, "optB88-vdW": -1.0, "HSE06-D3(BJ)": -0.74, "ωB97M-V": -0.83, "spread": "0.33 eV (44%)"}, "vibrations": "estimated", "desorption": {"log10_prefactor_per_second_at_250_C": 19.1, "log10_rate_constant_per_second": {"r²SCAN+rVV10": [11.5, 13.0, "at once"], "rev-vdW-DF2": [12.5, "at once", "at once"], "optB88-vdW": [8.5, 10.5, 11.9], "HSE06-D3(BJ)": [11.6, "at once", "at once"], "ωB97M-V": [10.5, 12.2, "at once"], "spread": [4.0, null, null]}}}, "fastest_reaction_by_r²SCAN+rVV10_at_250_C": {"equation": "[C₄H₁₀O₃Si]H* + Hf(NMe₂)₄ → [C₄H₁₀O₃Si]Hf(NMe₂)₃* + HNMe₂, where the inhibitor's group is in square brackets", "sort": "an attack at the inhibitor's own O–H", "lengths_at_its_top_Å": {"O–H, parting": 1.64, "H–N, forming": 1.06, "Hf–O, forming": 3.29}, "reaction_energy_with_the_by_product_in_the_gas_eV": {"r²SCAN+rVV10": -0.98, "rev-vdW-DF2": -0.68, "optB88-vdW": -1.08, "HSE06-D3(BJ)": -0.95, "ωB97M-V": -1.19, "spread": "0.51 eV (52%)"}, "desorption_barrier_of_the_by_product_eV": {"r²SCAN+rVV10": 0.35, "rev-vdW-DF2": 0.19, "optB88-vdW": 0.32, "HSE06-D3(BJ)": 0.15, "ωB97M-V": 0.43, "spread": "0.28 eV (80%)"}, "vibrations": "calculated and estimated", "log10_prefactor_per_second_at_250_C": 9.4, "notes_on_the_results": {"doubts": ["The search met a form of the layer that lies 0.22 eV below the one that it was given, and its energies count from that."]}}, "notes_on_the_results": {"doubts": ["The search met a form of the layer that lies 0.26 eV below the one that it was given, and its energies count from that."]}}}, "precursor_on_a_layer_with_one_molecule_missing": {"W(110)": {"cell": "1.48 nm², with 217 atoms in the slab and its layer, 2×2 k-points and a cutoff of 540 eV", "whole_molecule": {"held_by": "no bond or hydrogen bond, going by distances", "shortest_distances_Å": {"its Hf to an inhibitor's H": 3.42}, "height_of_its_Hf_above_the_undisturbed_layer's_highest_heavy_atom_Å": 3.2, "bader_charge_of_the_bound_molecule_e": 0.02, "binding_energy_eV": {"r²SCAN+rVV10": -0.61, "rev-vdW-DF2": -0.54, "optB88-vdW": -0.83, "spread": "0.29 eV (48%)"}, "vibrations": "estimated", "desorption": {"log10_rate_constant_per_second": {"r²SCAN+rVV10": ["at once", "at once", "at once"], "rev-vdW-DF2": ["at once", "at once", "at once"], "optB88-vdW": [10.6, 12.2, "at once"]}}}, "fastest_reaction_by_r²SCAN+rVV10_at_250_C": {"equation": "[C₄H₁₀O₃Si]H* + Hf(NMe₂)₄ → [C₄H₁₀O₃Si]Hf(NMe₂)₃* + HNMe₂, where the inhibitor's group is in square brackets", "sort": "an attack at the inhibitor's own O–H", "lengths_at_its_top_Å": {"O–H, parting": 1.62, "H–N, forming": 1.06, "Hf–O, forming": 3.18}, "reaction_energy_with_the_by_product_in_the_gas_eV": {"r²SCAN+rVV10": 0.07, "rev-vdW-DF2": 0.42, "optB88-vdW": 0.09, "spread": "0.35 eV"}, "vibrations": "estimated", "log10_prefactor_per_second_at_250_C": 8.3, "notes_on_the_results": {"doubts": ["The search met a form of the layer that lies 0.65 eV below the one that it was given, and its energies count from that."]}}, "notes_on_the_results": {"doubts": ["The search met a form of the layer that lies 0.65 eV below the one that it was given, and its energies count from that."]}}, "HfO₂": {"note": "These take the layer as given, though r²SCAN+rVV10 doesn't show it to stay at 350 °C.", "cell": "1.19 nm², with 173 atoms in the slab and its layer, 1×1 k-points and a cutoff of 540 eV", "not_searched": ["The clean face's reaction Hf(NMe₂)₄ → Hf(NMe₂)₃* + NMe₂* wasn't searched here."], "whole_molecule": {"held_by": "hydrogen bonding of its N to an inhibitor's H", "shortest_distances_Å": {"its N to an inhibitor's H": 1.84}, "height_of_its_Hf_above_the_undisturbed_layer's_highest_heavy_atom_Å": 1.4, "bader_charge_of_the_bound_molecule_e": 0.06, "binding_energy_eV": {"r²SCAN+rVV10": -0.99, "rev-vdW-DF2": -0.88, "optB88-vdW": -1.23, "HSE06-D3(BJ)": -0.98, "ωB97M-V": -1.05, "spread": "0.35 eV (35%)"}, "vibrations": "estimated", "desorption": {"log10_prefactor_per_second_at_250_C": 19.1, "log10_rate_constant_per_second": {"r²SCAN+rVV10": [8.7, 10.7, 12.0], "rev-vdW-DF2": [9.9, 11.7, 12.9], "optB88-vdW": [5.7, 8.3, 10.0], "HSE06-D3(BJ)": [8.8, 10.8, 12.1], "ωB97M-V": [7.9, 10.1, 11.5], "spread": [4.2, 3.4, 2.9]}}}, "fastest_reaction_by_r²SCAN+rVV10_at_250_C": {"equation": "[C₄H₁₀O₃Si]H* + Hf(NMe₂)₄ → [C₄H₁₀O₃Si]Hf(NMe₂)₃* + HNMe₂, where the inhibitor's group is in square brackets", "sort": "an attack at the inhibitor's own O–H", "lengths_at_its_top_Å": {"O–H, parting": 1.04, "H–N, forming": 1.63, "Hf–O, forming": 2.41}, "reaction_energy_with_the_by_product_in_the_gas_eV": {"r²SCAN+rVV10": -1.25, "rev-vdW-DF2": -1.13, "optB88-vdW": -1.46, "HSE06-D3(BJ)": -1.31, "ωB97M-V": -1.37, "spread": "0.33 eV (26%)"}, "vibrations": "calculated and estimated", "log10_prefactor_per_second_at_250_C": 10.4, "notes_on_the_results": {"doubts": ["The search met a form of the layer that lies 0.33 eV below the one that it was given, and its energies count from that."]}}, "other_reactions": [{"equation": "O–H* + Hf(NMe₂)₄ → O–Hf(NMe₂)₃* + HNMe₂", "doubts": ["Some of these results are doubtful; see the notes after them."], "r²SCAN+rVV10": {"reaction_energy_with_the_by_product_in_the_gas_eV": 0.36}, "notes_on_the_results": {"doubts": ["The search met a form of the layer that lies 0.33 eV below the one that it was given, and its energies count from that.", "The search moved inhibitors by up to 2.0 Å across the face, and the energies include that. No barrier to those moves was calculated, so the layer may block more than this shows.", "Other bonds changed too, or an inhibitor was pushed up, and the energies include that."]}}], "notes_on_the_results": {"doubts": ["The search met a form of the layer that lies 0.33 eV below the one that it was given, and its energies count from that."]}}}, "comparison": {"about": "These are calculated steps on ideal slabs, and no forecast of whether or where a film grows, even where the methods agree. A rule that we built on such steps called 22 of 50 published cases of selective deposition rightly (44%), where always saying “no selectivity” gets 25. What follows comes from the same states as the rates above. The precursor's uptake is how often an empty site gains it for at least a second. Where the bound molecule stays that long, every collision is assumed to count, less any that a calculated saddle before that state turns back. Otherwise it's the collisions times the chance of its likeliest reaction that leaves its central atom there. It has a range where a product can fall back or carry that atom off, or where the whole molecule, if it ignored its neighbours, would fill most sites but leaves within a second, as the further step that uses that state up takes a second or no time. Where r²SCAN+rVV10 has a by-product leave within that second, its calculated exit is the further step, and gives no range. By our own criterion the inhibitor stays where a lone molecule takes the layer's form within 100 s at 100 Pa, and then can't return to the gas within a second. A form that loses an H to a metal, or an acidic one to a bare metallic nitride's N or a metal's adsorbed O (whose hop to the metal is assumed), stays instead unless it's over 0.2 eV uphill in free energy, with that H adsorbed or gone as H₂ at 0.1 Pa, and always where we lack the H's energy. The layer is then taken to be complete, unless heat removes one of its molecules, or takes one over the top of a scission on a metal (other than a β hydrogen's), within a second, which may only thin it, and the precursor then has no rate. Nor has it where a form that wouldn't last crosses such a top, or loses one of two fragments other than H, sooner than it returns to the gas. Otherwise, where no form stays the surface is taken to be clean, though a few molecules may still break there, and where only another form does, whose layer wasn't calculated, the precursor has no rate. A layer is full by our own cut-off on what a further molecule gains, and a missing molecule's site is as it was before the inhibitor came. Further bonds, cross-links and reactions of a molecule's leftover ligands are left out, and only a few sorts of loss were searched. A form that has given off a by-product is assumed not to return, though on a hydroxylated oxide it might, by taking a neighbouring OH's proton.", "the_inhibitor's_fate": {"W(110)": {"r²SCAN+rVV10": ["stays", "stays", "stays"], "rev-vdW-DF2": ["stays", "stays", "stays"], "optB88-vdW": ["stays", "stays", "stays"]}, "HfO₂": {"r²SCAN+rVV10": ["stays", "stays", "thins or decomposes"], "rev-vdW-DF2": ["stays", "thins or decomposes", "thins or decomposes"], "optB88-vdW": ["stays", "stays", "thins or decomposes"], "HSE06-D3(BJ)": ["stays", "stays", "thins or decomposes"], "ωB97M-V": ["stays", "stays", "thins or decomposes"]}}, "log10_of_the_precursor's_uptake_on_W(110)_over_that_on_HfO₂": {"without the inhibitor": {"r²SCAN+rVV10": [0.0, 0.0, 0.0], "rev-vdW-DF2": [0.0, 0.0, 0.2], "optB88-vdW": [0.0, 0.0, 0.0], "spread": [0.0, 0.0, 0.2]}}, "at_250_C": {"without the inhibitor": "By r²SCAN+rVV10, on W(110) the precursor binds by 4.0 eV and stays, and is assumed to be taken up at every collision, which is an upper limit, as any barrier on its way in is left out. On HfO₂ the precursor is taken up by reacting (O–H* + Hf(NMe₂)₄ → O–Hf(NMe₂)₃* + HNMe₂), at about 10^4 s⁻¹. Its calculated uptake is within tenfold on the two by all 3 methods. It's over 1 s⁻¹ on both by all 3 methods."}}, "run_times": {"about": "Measured hours of all the calculations that this pair draws on, most of which other records share. A card is a GPU.", "programs": ["dft", "dft", "PET-MAD-S 1.6.0", "dft-python", "simple-dftd3 1.7"], "r²SCAN+rVV10": {"core_hours": 2572.6}, "rev-vdW-DF2": {"core_hours": 279.27}, "optB88-vdW": {"core_hours": 267.68}, "HSE06-D3(BJ)": {"core_hours": 237.53, "card_hours": 0.1}, "ωB97M-V": {"core_hours": 1011.5, "card_hours": 0.22}, "searches, and other runs": {"core_hours": 1554.39, "card_hours": 0.47}}}